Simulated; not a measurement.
{"formula": "C12H30IKN6O6", "space_group": "R-3", "property": "band gap", "method": {"name": "HSE06, without phonons or spin–orbit coupling, but for the values that name the coupling", "program": "dft", "known_error": "In our tests on crystals of molecules or rare-gas atoms, HSE06's gap was 2 to 4.6 eV narrower than our G₀W₀'s and 3.8 narrower than one measured band gap, though 0.3 above one edge of absorption."}, "notes": ["The change that spin–orbit coupling makes to the gap is from HSE06 made self-consistent with it.", "Coordinates of k are in the reciprocal axes of the conventional cell."], "structure": {"cell": {"a": 10.794, "c": 15.32}, "sites": [["K", "3a", 0, 0, 0], ["C", "18f", 0.0272, 0.1471, 0.2479], ["C", "18f", 0.0279, 0.1495, 0.7798], ["O", "18f", 0.0331, 0.1761, 0.8706], ["N", "18f", 0.0489, 0.284, 0.2148], ["H", "18f", 0.0352, 0.5665, 0.0906], ["H", "18f", 0.0263, 0.1493, 0.3195], ["H", "18f", 0.0371, 0.2708, 0.8787], ["H", "18f", 0.0464, 0.2465, 0.7448], ["H", "18f", 0.0441, 0.4525, 0.8172], ["I", "3b", 0, 0, 0.5]], "relaxed_in": "r²SCAN+rVV10", "starting_structure": "a measured one from the Crystallography Open Database"}, "values": {"band_gap_eV": 4.9, "gap_type": "indirect, but nearly direct", "valence_top_at": "zone-boundary point k = (0.5, 0, 0.5)", "conduction_bottom_at": "Γ", "least_direct_gap_eV": 4.91, "least_direct_gap_at": "Γ", "band_gap_with_spin_orbit_eV": 4.63, "least_direct_gap_with_spin_orbit_eV": 4.65}, "ground_state": {"method": "r²SCAN+rVV10", "program": "dft", "energy_above_hull_meV_per_atom": 141, "band_gap_eV": 4.04, "band_gap_with_spin_orbit_eV": 3.84, "magnetic_order": "none"}, "run_times": {"this_property": ["HSE06 single point with band energies (56 atoms, 3×3×3 k-mesh, bands at 3 k-points): 44 s on 16 vCPUs (Intel Xeon).", "HSE06 single point (56 atoms, 2×2×2 k-mesh): 13 s on 16 vCPUs (Intel Xeon).", "HSE06+SOC single point (56 atoms, 2×2×2 k-mesh): 2.0 min on 16 vCPUs (Intel Xeon).", "Together these used 48 vCPU-minutes."]}}